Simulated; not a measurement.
{"formula": "Ni2TaIn", "space_group": "P4/mmm", "property": "relaxed structure and formation energy", "method": {"name": "r²SCAN", "program": "dft", "known_error": "On alloys and other crystals with few anions or none in our tests, it missed measured formation enthalpies by 0.05 eV per atom and volumes by 1.5% on average. Its competing phases and elements may have used any of our builds. Put on one zero, their energies agreed within 0.13 meV per atom in nine of ten, but about one magnetic run in fifty ended in another state."}, "notes": ["A learned potential took the relaxation's first steps, and DFT finished it. No distortion of lower symmetry was looked for, except any that an order of spins or orbitals brings, so the crystal may be unstable against one.", "The values with spin–orbit coupling rest on a further run, with no atom moved. All the others leave it out.", "The hull is built from a list of measured and predicted phases of these elements, in the same method. Most of those were relaxed by a learned potential and then loosely by DFT, which in a few left the potential's cell as it was.", "In our tests the cohesive energies of 22 transition metals missed by 0.4 eV per atom on average, and a compound carries its elements' errors in proportion.", "The states at the Fermi level are averaged over about 0.1 eV."], "values": {"formation_energy_eV_per_atom": -0.185, "energy_above_hull_meV_per_atom": 85, "cohesive_energy_eV_per_atom": 5.1, "band_gap_eV": 0.0, "states_at_fermi_level_per_eV_per_atom": 0.44, "unenhanced_sommerfeld_coefficient_mJ_per_K2_per_mol_of_atoms": 1.03, "density_g_per_cm3": 11.45, "volume_Å3_per_atom": 14.98, "magnetic_order": "none", "formation_energy_with_spin_orbit_eV_per_atom": -0.189, "band_gap_with_spin_orbit_eV": 0.0, "states_at_fermi_level_with_spin_orbit_per_eV_per_atom": 0.45, "dimensions_of_bonding": 3, "is_polar": false, "nearest_neighbours_Å": {"Ni–Ta": 2.58, "Ni–In": 2.81}, "neighbours": {"Ni": "4 Ta at 2.58 Å, 5 Ni (1 at 2.62 and 4 at 3.14 Å) and 4 In at 2.81 Å", "Ta": "8 Ni at 2.58 Å, 2 In at 3.04 Å and 4 Ta at 3.14 Å", "In": "8 Ni at 2.81 Å, 2 Ta at 3.04 Å and 4 In at 3.14 Å"}, "lowest_mixture_of_other_formulas": [{"formula": "Ni2In3", "space_group": "P-3m1", "share_of_atoms": 0.417, "formation_energy_eV_per_atom": -0.223, "structure_is_from": "the Materials Project"}, {"formula": "TaNi3", "space_group": "I4/mmm", "share_of_atoms": 0.333, "formation_energy_eV_per_atom": -0.341, "structure_is_from": "the Materials Project"}, {"formula": "Ta2Ni", "space_group": "I4/mcm", "share_of_atoms": 0.25, "formation_energy_eV_per_atom": -0.253, "structure_is_from": "the Materials Project"}], "energy_above_that_mixture_meV_per_atom": 85}, "structure": {"cell": {"a": 3.137, "c": 6.088}, "sites": [["Ni", "2g", 0, 0, 0.2155], ["Ta", "1c", 0.5, 0.5, 0], ["In", "1d", 0.5, 0.5, 0.5]], "relaxed_in": "r²SCAN", "before_relaxation": {"source": "a calculated one from the Alexandria database", "space_group": "P4/mmm", "cell": {"a": 3.175, "c": 6.125}, "sites": [["Ni", "2g", 0, 0, 0.2146], ["Ta", "1c", 0.5, 0.5, 0], ["In", "1d", 0.5, 0.5, 0.5]]}}, "notes_on_the_results": {"notes": ["The formation energy is relative to ferromagnetic fcc Ni, bcc Ta and tetragonal In.", "Another structure of this formula, one built by analogy in space group Fm-3m, lies 10 meV per atom below the crystal. That structure has a formation energy of −0.195 eV per atom and 14.4 Å³ per atom, and is listed with 4 atoms in its primitive cell. On its own mesh of k-points, that structure's gap is zero in r²SCAN.", "No lower state came from starting with parallel spins."]}, "run_times": {"relaxation_and_ground_state": ["The learned potential PET-OMat, first guess at the structure, which DFT may not use (4 atoms): 13 s on 4 vCPUs (AMD EPYC).", "r²SCAN single point, 4 runs (4 atoms): from 6 s (512 k-points, light settings) to 9 s (512 k-points, spin-polarised, light settings) on 4 vCPUs (Intel Xeon), summing to 31 s.", "r²SCAN relaxation (4 atoms, 576 k-points, 6 steps): 16 s on 4 vCPUs (Intel Xeon).", "r²SCAN relaxation (4 atoms, 3,584 k-points, 5 steps): 15 s on 16 vCPUs (Intel Xeon).", "r²SCAN single point with band energies (4 atoms, 810 k-points, bands at 325 k-points): 15 s on 4 vCPUs (Intel Xeon).", "r²SCAN single point with density of states (4 atoms, 2,250 k-points): 18 s on 4 vCPUs (Intel Xeon).", "r²SCAN+SOC single point with density of states (4 atoms, 2,250 k-points): 16 s on 16 vCPUs (Intel Xeon).", "Together these used 14 vCPU-minutes."]}}